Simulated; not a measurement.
{"formula": "Nb2Fe3Zn", "space_group": "P6_3/mmc", "property": "plasma frequency and Fermi velocity", "method": {"name": "r²SCAN", "program": "The DFT code and BoltzTraP2 26.3.1", "known_error": "In our tests on 28 metals, its plasma frequencies missed the measured ones by 13% in the median and were mostly too high, most of all in the magnets Fe and FeSn, at 1.7 and 2.6 times the measured."}, "notes": ["BoltzTraP2 interpolated the bands from 675 irreducible k-points. The sums over the Fermi surface are at 300 K, without spin–orbit coupling. The plasma frequency is Drude's, unscreened. All electrons are taken to have one mean free path λ, which isn't calculated. Correlations that make electrons heavier are left out.", "These are the figures of the magnetic order that is given, and can change much with that order.", "The remaining notes are on the crystal's structure and ground state.", "r²SCAN puts the magnetic metals Cr, Fe and Co too low in energy beside many of their compounds, so one that has been made can seem unstable, most of all where that element is among its competing phases.", "r²SCAN can give a metal moments that are too large, or that the real one lacks, and can choose the wrong order."], "structure": {"cell": {"a": 4.857, "c": 8.087}, "sites": [["Nb", "4f", "1/3", "2/3", 0.0619], ["Fe", "6h", 0.8293, 0.6586, 0.25], ["Zn", "2a", 0, 0, 0]], "relaxed_in": "r²SCAN", "starting_structure": "a calculated one from the Alexandria database"}, "values": {"plasma_frequency_eV": 2.71, "rms_fermi_velocity_1e5_m_per_s": 2.21, "resistivity_times_mean_free_path_1e-16_ohm_m2": 16.1, "lowest_plasma_frequency_eV": 2.3, "highest_plasma_frequency_eV": 2.9, "resistivity_times_mean_free_path_along_best_axis_1e-16_ohm_m2": 14.4, "resistivity_times_mean_free_path_along_worst_axis_1e-16_ohm_m2": 21.2}, "ground_state": {"method": "r²SCAN", "program": "dft", "energy_above_hull_meV_per_atom": 22, "magnetic_order": "antiferromagnetic"}, "notes_on_the_results": {"notes": ["The plasma frequency is 2.90 eV in the ab plane and 2.30 along c, with a root mean square of 2.71. On their own k-mesh, these sums have 0.80 states per eV and atom at the Fermi level.", "The resistivity times λ is 14.4 × 10⁻¹⁶ Ω m² in the ab plane and 21.2 along c, with a harmonic mean of 16.1."]}, "run_times": {"this_property": ["r²SCAN single point with band energies, 8 runs (12 atoms, 600 k-points, spin-polarised): from 21 s (bands at 56 k-points) to 70 s (bands at 320 k-points) on 16 vCPUs (AMD EPYC), summing to 6.0 min.", "BoltzTraP2, band interpolation and Boltzmann transport, 4 runs (12 atoms, 14 bands): from 5 s (56 irreducible k-points) to 10 s (675 irreducible k-points) on 4 vCPUs (AMD EPYC), summing to 25 s.", "Together these used 98 vCPU-minutes."]}}